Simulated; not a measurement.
{"material": "amorphous SiO₂/largely crystalline HfO₂ with an oxide layer of 75% Th and 25% Al", "family": "dipole layers between amorphous silica and largely crystalline hafnia", "design": {"dopant": "Th", "codopant": "Al", "share": 25}, "added_cations_1e14_per_cm2": {"Al": 1.81, "Th": 5.44}, "method": "Learned potentials made this structure. NEP89 quenched the two films, and PET-MAD relaxed them, and then, with every mass set to 25 u, melted the middle of the stack at 5000 K, held it at 3200 K for 4.5 ps, cooled it to 1400 K in 9 ps and then to 100 K, and relaxed it. r²SCAN at 500 eV (PAW, Γ point, dipole correction) then relaxed it for up to 12 steps, towards 0.12 eV/Å. Atoms tagged 0 stayed where the potentials put them, and those tagged 2 moved as one body. The undoped stacks' and crystalline oxides' values were calculated beforehand in the DFT code, with the same PAW files. A threshold shift is the vacuum step of a blank, which is the same stack with a layer of HfO₂, less this stack's.", "check_against_measurements": "This method missed its check: for six elements, differences between mean shifts were 0.32 V off, where 0.25 was allowed and predicting no change gives 0.44. That supports a large change's direction, and not its size. The other quantities are unchecked. Measured with Al alone, in other stacks: +40 mV for each 10¹⁴/cm² (Suarez-Segovia et al., IEEE Electron Device Letters), and +0.12 V for 0.56 nm of its oxide (Zheng et al., IEEE Transactions on Electron Devices, 2022). No measured shift was compared for Th.", "limits": "There is no silicon channel, gate metal or fixed charge, and the layer was put at the interface by hand. The potentials have no explicit long-range electrostatics. PET-MAD's energies favour large dipoles more than r²SCAN's do, so it probably exaggerates differences between layers. The slab's free faces can set its gap. The melt's height is fixed by an assumed volume for each oxide, which the added thickness mostly repeats.", "note": "This is one small glass. Its step scatters from glass to glass by 0.6 to 1.2 V, depending on the layer, so only the mean of many is a prediction. A state's shares are as the DFT code divides it among the atoms, and another division would give other shares.", "zero_of_the_shifts": "The blank only adds HfO₂ to HfO₂, which should shift nothing, yet its vacuum step lies 0.26 ± 0.05 V from that of the stack with no layer, for an unknown cause. So the zero of these shifts is unsure by about that much, and those from the blank were mostly more negative than the measured ones. This layer's mean shift is negative from the blank and positive from the stack with no layer, so the calculation doesn't show which way it moves a threshold.", "threshold_shift_of_all_cells_V": {"mean": -0.252, "standard_error": 0.064, "cells": 127, "mean_from_the_stack_with_no_layer": 0.019}, "r2SCAN": {"vacuum_step_hafnia_less_silica_eV": -2.089, "slab_gap_eV": 4.13, "highest_filled_state_shares": {"O": 0.92, "Si": 0.02, "Hf": 0.01, "Th": 0.05, "Al": 0.0}, "lowest_empty_state_shares": {"O": 0.41, "Si": 0.0, "Hf": 0.54, "Th": 0.05, "Al": 0.0}, "threshold_shift_V": 0.519, "largest_force_left_eV_per_angstrom": 0.079, "dopants": {"Al": {"effective_coordination_number": 3.88, "oxygen_bond_angstrom": 1.763, "share_of_its_oxygens_on_Si": 0.62, "share_of_its_oxygens_on_Hf": 0.38}, "Th": {"effective_coordination_number": 5.86, "oxygen_bond_angstrom": 2.346, "share_of_its_oxygens_on_Si": 0.48, "share_of_its_oxygens_on_Hf": 0.58}}, "Si_O_Si_bridges": 39, "oxygens_on_one_Si": 18, "O_O_bonds": 0}, "structure_from_the_learned_potentials": {"cell_angstrom": [10.5, 10.5, 30.0], "elements": "O Si Si O O Si Si O O Si O O O O O O Si Si O O O O O Si O O O O O Si O O Si Si Si O O O O O Si O Si O O Si O Si O O O O O O Si Si Si O Si O Si O O O O O Si Si Si O O O O O O O Hf O O Hf Hf O Hf O Hf O O Hf O O O Hf O O Hf O Hf O O Hf O O O O Hf O O O Hf Hf O O O Hf O Hf O Hf O O O Hf O Hf O Hf O O O Hf O O Hf O O Hf O Hf O O O Hf O O O O O O O Th O Th Th Al O O O O O Al O O Th Th O Th O", "tags": "01110110100100100000110011110000010110001101001101000110001101001101100012212112121121211212222111121122221221122221211121122112121112212211212211111111111111111111111", "positions_angstrom": [[3.617, 1.126, 7.602], [1.364, 1.36, 10.996], [7.475, 1.292, 11.919], [7.865, 0.93, 10.367], [2.63, 7.328, 5.776], [7.173, 4.096, 11.481], [9.25, 5.779, 18.046], [6.095, 4.151, 6.013], [7.767, 7.552, 13.473], [1.507, 3.139, 6.398], [9.418, 0.23, 6.23], [1.733, 8.086, 10.172], [2.141, 4.634, 6.16], [0.182, 6.115, 6.222], [6.142, 3.27, 10.46], [10.441, 2.784, 6.066], [6.279, 2.517, 6.203], [1.749, 6.162, 6.552], [7.219, 9.412, 7.081], [8.988, 1.961, 8.152], [2.662, 1.743, 10.104], [10.13, 8.607, 13.728], [2.459, 2.173, 5.502], [8.832, 9.543, 7.182], [6.501, 5.037, 12.589], [4.003, 9.206, 10.385], [5.504, 7.312, 11.493], [3.531, 8.469, 17.545], [9.32, 8.074, 6.786], [2.61, 7.685, 8.871], [4.846, 8.746, 6.543], [6.202, 2.205, 7.802], [6.778, 5.261, 7.003], [9.373, 7.296, 13.002], [9.443, 6.507, 7.158], [10.493, 1.302, 10.176], [5.87, 1.146, 12.311], [1.699, 2.822, 7.993], [9.465, 6.393, 8.789], [7.808, 2.2, 5.751], [3.357, 7.335, 13.722], [5.365, 5.643, 16.637], [3.26, 8.761, 6.319], [9.376, 7.235, 11.37], [5.09, 1.649, 5.486], [9.194, 1.832, 6.528], [1.714, 4.226, 19.019], [2.594, 9.03, 11.14], [9.324, 9.931, 8.681], [0.342, 5.117, 10.861], [3.969, 6.852, 9.185], [2.619, 8.9, 7.797], [6.53, 4.688, 8.503], [8.246, 4.956, 10.63], [5.106, 1.15, 13.744], [3.077, 2.262, 8.63], [6.088, 8.315, 7.449], [6.265, 6.781, 6.958], [9.532, 5.92, 10.363], [1.682, 10.31, 11.508], [3.602, 1.123, 5.972], [4.087, 2.656, 20.245], [8.343, 5.433, 6.659], [1.749, 6.509, 8.159], [8.244, 0.255, 12.868], [2.632, 8.248, 14.873], [5.746, 3.326, 8.88], [9.146, 0.9, 9.376], [4.929, 7.841, 10.139], [5.972, 8.356, 9.081], [3.092, 10.142, 5.469], [4.138, 3.494, 8.73], [6.624, 2.382, 20.835], [0.167, 7.766, 22.508], [0.215, 9.518, 24.462], [9.094, 0.98, 18.56], [1.581, 9.516, 22.987], [3.868, 0.726, 18.597], [10.076, 0.736, 15.026], [6.83, 2.509, 23.006], [0.123, 7.865, 20.391], [5.419, 0.764, 22.517], [1.739, 4.296, 16.747], [9.321, 2.499, 20.564], [9.422, 4.26, 24.098], [0.829, 6.018, 20.865], [8.274, 9.514, 24.528], [0.242, 4.133, 20.367], [1.325, 3.776, 14.929], [7.941, 4.259, 22.719], [0.129, 5.696, 17.188], [6.83, 6.01, 23.006], [3.017, 9.514, 24.522], [8.276, 6.013, 24.528], [1.581, 2.515, 22.985], [6.567, 9.553, 20.743], [2.695, 9.546, 19.032], [0.808, 2.514, 17.375], [8.009, 5.802, 17.071], [6.833, 9.511, 23.001], [1.36, 9.512, 20.884], [2.752, 5.931, 13.298], [5.46, 2.509, 24.478], [5.414, 4.259, 22.519], [1.58, 6.016, 22.987], [2.696, 7.766, 22.703], [2.631, 6.06, 16.469], [7.945, 7.761, 22.714], [9.42, 7.762, 24.097], [5.136, 4.447, 20.472], [6.519, 6.041, 20.956], [5.416, 7.755, 22.519], [8.275, 2.509, 24.531], [9.422, 0.763, 24.096], [5.461, 6.008, 24.478], [5.262, 0.728, 20.324], [0.165, 4.265, 22.506], [7.794, 2.593, 19.168], [9.209, 7.132, 19.0], [4.079, 9.383, 20.424], [0.217, 2.515, 24.463], [2.479, 2.337, 18.962], [10.03, 5.97, 13.628], [4.163, 4.263, 24.1], [5.46, 9.512, 24.469], [5.108, 7.547, 16.651], [1.253, 0.569, 18.905], [2.698, 0.764, 22.701], [6.056, 0.363, 14.877], [4.163, 7.762, 24.1], [5.964, 7.759, 18.583], [1.244, 8.118, 18.756], [10.348, 0.726, 20.408], [2.694, 4.268, 22.704], [0.216, 6.013, 24.464], [0.019, 0.741, 16.974], [0.169, 0.769, 22.506], [4.165, 0.762, 24.098], [7.051, 3.0, 16.967], [1.348, 2.393, 20.812], [7.947, 0.762, 22.711], [5.254, 7.598, 20.443], [3.018, 2.515, 24.514], [3.018, 6.016, 24.519], [9.19, 4.442, 19.017], [4.896, 2.533, 14.581], [9.389, 9.368, 16.873], [3.434, 3.11, 17.276], [7.938, 2.833, 12.206], [1.529, 10.391, 14.026], [6.49, 0.922, 18.684], [7.798, 9.216, 18.538], [5.187, 1.825, 16.624], [6.229, 6.708, 12.953], [4.953, 7.264, 14.173], [3.615, 0.476, 13.735], [4.032, 6.048, 20.212], [9.321, 9.47, 20.321], [6.713, 8.741, 16.376], [6.667, 4.739, 17.263], [1.59, 10.155, 16.34], [1.252, 2.097, 12.413], [1.067, 4.488, 12.903], [8.167, 9.676, 14.741], [6.381, 4.205, 18.95], [1.274, 7.689, 16.548], [2.9, 8.419, 12.568]]}, "structure_after_r2SCAN": {"cell_angstrom": [10.5, 10.5, 30.0], "elements": "O Si Si O O Si Si O O Si O O O O O O Si Si O O O O O Si O O O O O Si O O Si Si Si O O O O O Si O Si O O Si O Si O O O O O O Si Si Si O Si O Si O O O O O Si Si Si O O O O O O O Hf O O Hf Hf O Hf O Hf O O Hf O O O Hf O O Hf O Hf O O Hf O O O O Hf O O O Hf Hf O O O Hf O Hf O Hf O O O Hf O Hf O Hf O O O Hf O O Hf O O Hf O Hf O O O Hf O O O O O O O Th O Th Th Al O O O O O Al O O Th Th O Th O", "tags": "01110110100100100000110011110000010110001101001101000110001101001101100012212112121121211212222111121122221221122221211121122112121112212211212211111111111111111111111", "positions_angstrom": [[3.617, 1.126, 7.602], [1.359, 1.292, 10.982], [7.421, 1.184, 11.901], [7.828, 0.888, 10.342], [2.63, 7.328, 5.776], [7.187, 3.994, 11.472], [9.167, 5.334, 17.985], [6.095, 4.151, 6.013], [7.778, 7.381, 13.47], [1.507, 3.139, 6.398], [9.418, 0.23, 6.23], [1.737, 8.07, 10.173], [2.141, 4.634, 6.16], [0.182, 6.115, 6.222], [6.137, 3.219, 10.45], [10.441, 2.784, 6.066], [6.279, 2.517, 6.203], [1.749, 6.162, 6.552], [7.219, 9.412, 7.081], [8.988, 1.961, 8.152], [2.65, 1.693, 10.088], [10.114, 8.485, 13.695], [2.459, 2.173, 5.502], [8.832, 9.543, 7.182], [6.509, 4.926, 12.583], [4.033, 9.176, 10.438], [5.53, 7.244, 11.48], [3.442, 8.089, 17.498], [9.32, 8.074, 6.786], [2.61, 7.685, 8.871], [4.846, 8.746, 6.543], [6.202, 2.205, 7.802], [6.778, 5.261, 7.003], [9.388, 7.156, 12.996], [9.443, 6.507, 7.158], [10.473, 1.254, 10.193], [5.807, 1.058, 12.282], [1.699, 2.822, 7.993], [9.465, 6.393, 8.789], [7.808, 2.2, 5.751], [3.346, 7.172, 13.656], [5.312, 5.271, 16.558], [3.26, 8.761, 6.319], [9.38, 7.112, 11.375], [5.09, 1.649, 5.486], [9.194, 1.832, 6.528], [1.586, 3.784, 19.005], [2.613, 8.982, 11.15], [9.324, 9.931, 8.681], [0.352, 5.019, 10.833], [3.969, 6.852, 9.185], [2.619, 8.9, 7.797], [6.53, 4.688, 8.503], [8.27, 4.841, 10.619], [5.045, 0.979, 13.715], [3.077, 2.262, 8.63], [6.088, 8.315, 7.449], [6.265, 6.781, 6.958], [9.544, 5.824, 10.333], [1.688, 10.252, 11.514], [3.602, 1.123, 5.972], [3.956, 2.199, 20.228], [8.343, 5.433, 6.659], [1.749, 6.509, 8.159], [8.161, 0.103, 12.826], [2.551, 7.97, 14.834], [5.746, 3.326, 8.88], [9.126, 0.89, 9.371], [4.947, 7.811, 10.138], [5.972, 8.356, 9.081], [3.092, 10.142, 5.469], [4.138, 3.494, 8.73], [6.477, 1.939, 20.798], [-0.015, 7.296, 22.463], [0.033, 9.048, 24.418], [8.97, 0.582, 18.519], [1.399, 9.046, 22.943], [3.73, 0.293, 18.569], [9.968, 0.475, 15.036], [6.648, 2.039, 22.962], [0.002, 7.416, 20.316], [5.237, 0.294, 22.473], [1.746, 3.955, 16.739], [9.178, 2.062, 20.538], [9.24, 3.79, 24.054], [0.687, 5.568, 20.825], [8.092, 9.043, 24.483], [0.106, 3.687, 20.326], [1.314, 3.575, 14.903], [7.759, 3.789, 22.675], [0.068, 5.28, 17.166], [6.648, 5.54, 22.961], [2.835, 9.044, 24.478], [8.094, 5.543, 24.483], [1.399, 2.045, 22.941], [6.418, 9.092, 20.703], [2.561, 9.11, 18.974], [0.825, 2.094, 17.284], [7.946, 5.358, 16.986], [6.651, 9.041, 22.957], [1.219, 9.05, 20.838], [2.802, 5.771, 13.159], [5.278, 2.039, 24.434], [5.232, 3.789, 22.475], [1.398, 5.546, 22.943], [2.514, 7.296, 22.659], [2.566, 5.742, 16.428], [7.762, 7.291, 22.67], [9.238, 7.292, 24.053], [4.994, 3.998, 20.41], [6.369, 5.575, 20.916], [5.234, 7.285, 22.475], [8.093, 2.039, 24.487], [9.24, 0.293, 24.052], [5.279, 5.538, 24.434], [5.122, 0.277, 20.278], [-0.018, 3.794, 22.462], [7.666, 2.174, 19.133], [9.096, 6.681, 18.941], [3.932, 8.913, 20.369], [0.035, 2.045, 24.419], [2.348, 1.901, 18.925], [10.098, 5.884, 13.677], [3.981, 3.793, 24.056], [5.277, 9.042, 24.424], [5.008, 7.17, 16.62], [1.106, 0.136, 18.868], [2.516, 0.294, 22.657], [5.992, 0.11, 14.787], [3.981, 7.292, 24.056], [5.886, 7.288, 18.542], [1.105, 7.694, 18.664], [10.199, 0.283, 20.366], [2.512, 3.798, 22.659], [0.034, 5.543, 24.42], [-0.09, 0.371, 16.972], [-0.013, 0.299, 22.461], [3.982, 0.292, 24.054], [7.009, 2.574, 16.959], [1.2, 1.933, 20.773], [7.765, 0.292, 22.667], [5.12, 7.143, 20.385], [2.836, 2.045, 24.47], [2.836, 5.546, 24.475], [9.081, 3.999, 18.957], [4.863, 2.305, 14.641], [9.256, 9.003, 16.793], [3.401, 2.74, 17.314], [7.901, 2.715, 12.218], [1.458, 10.174, 14.02], [6.358, 0.494, 18.645], [7.675, 8.785, 18.465], [5.112, 1.42, 16.636], [6.219, 6.584, 12.927], [4.931, 7.102, 14.147], [3.559, 0.297, 13.728], [3.9, 5.601, 20.136], [9.195, 9.021, 20.243], [6.546, 8.497, 16.385], [6.583, 4.326, 17.195], [1.462, 9.769, 16.305], [1.244, 2.026, 12.395], [1.083, 4.351, 12.872], [8.069, 9.486, 14.686], [6.237, 3.777, 18.883], [1.125, 7.312, 16.428], [2.873, 8.319, 12.566]]}, "run_times": ["melt and quench of 2 cells with the learned potential PET-MAD, 64 runs (167 atoms): 3,600 to 5,682 s each on 4 vCPUs (AMD EPYC).", "r²SCAN relaxation, 127 runs (167 atoms): 162 to 1,112 s each on 16 vCPUs (AMD EPYC, Intel Xeon).", "HSE06 single point, 4 runs (167 atoms): 688 to 862 s each on 16 vCPUs (AMD EPYC, Intel Xeon)."]}